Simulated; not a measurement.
{"formula": "Mg2Ag8Al", "space_group": "Immm", "property": "electric field gradients and quadrupole couplings", "method": {"name": "r²SCAN", "program": "dft", "known_error": "In our tests on 74 crystals, 83 quadrupole couplings of various elements lay typically 10% from the measured ones, and within 25% four times in five, though small ones can be far off."}, "notes": ["The gradients are for atoms at rest. Vzz is the tensor's principal value of largest size. A coupling is the size of eQVzz/h, for the isotope's tabulated quadrupole moment Q (Stone, IAEA, INDC(NDS)-0833, 2021). A site's number counts its element's sites in the structure's order."], "caution": "Some of these results are doubtful; see the notes after them.", "structure": {"cell": {"a": 4.558, "b": 6.469, "c": 13.21}, "sites": [["Mg", "4i", 0, 0, 0.196], ["Ag", "4g", 0, 0.2272, 0], ["Ag", "4j", 0.5, 0, 0.3288], ["Ag", "8l", 0, 0.2827, 0.3636], ["Al", "2c", 0.5, 0.5, 0]], "relaxed_in": "r²SCAN", "starting_structure": "a calculated one from the Alexandria database"}, "values": {"sites": {"Mg": {"Vzz_1e21_V_per_m2": -1.17, "asymmetry": 0.01, "isotope": "25Mg", "quadrupole_coupling_size_MHz": 5.65, "highest_NQR_line_MHz": 1.7}, "Ag1": {"Vzz_1e21_V_per_m2": 4.62, "asymmetry": 0.05}, "Ag2": {"Vzz_1e21_V_per_m2": -2.59, "asymmetry": 0.97}, "Ag3": {"Vzz_1e21_V_per_m2": 5.3, "asymmetry": 0.84}, "Al": {"Vzz_1e21_V_per_m2": 2.32, "asymmetry": 0.39, "Vzz_axis": "along a", "isotope": "27Al", "quadrupole_coupling_size_MHz": 8.21, "highest_NQR_line_MHz": 2.4}}}, "ground_state": {"method": "r²SCAN", "program": "dft", "energy_above_hull_meV_per_atom": 62, "magnetic_order": "none"}, "notes_on_the_results": {"notes": ["By Löwdin's projections, Al's p orbital along the axis of Vzz holds 0.93 electrons, and the two across it 1.05 each on average. These counts move charge from anions to cations, so they compare only between sites with like neighbours, and to about 0.03 electron. In our tests an imbalance of under 0.2 electron followed the gradient poorly.", "At Mg, Ag1, Ag2 and Ag3, a coarser mesh of k-points may change the gradient by up to a quarter, or by 0.04 × 10²¹ V/m² where it is small.", "Where the asymmetry is near 1, Vzz's sign and axis say little."]}, "run_times": {"this_property": ["r²SCAN single point with electric field gradients (11 atoms, 1,024 k-points): 11 s on 16 vCPUs (AMD EPYC).", "r²SCAN single point with electric field gradients (11 atoms, 480 k-points): 69 s on 4 vCPUs (Intel Xeon).", "r²SCAN single point (11 atoms, 480 k-points): 62 s on 4 vCPUs (Intel Xeon).", "Together these used 12 vCPU-minutes."]}}